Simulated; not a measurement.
{"formula": "GaAl2N3", "space_group": "Cc", "property": "point defect", "of": {"defect": "interstitial H"}, "method": {"name": "HSE06 supercell at one k-point, with the atoms held where r²SCAN left them after a search in PBEsol, and corrected for its size", "program": "VASP 6.6.1, with our DFT code for the band gap and the permittivities, and pydefect 0.10.1 for the correction", "known_error": "Hydrogen's levels were 0.09 eV from measured ones on average in eight semiconductors, though in wide gaps it came out deep where a shallow state is also seen."}, "notes": ["Charges from +1 to −1 were calculated, in a supercell of 96 atoms whose images lie 10.8 Å apart. There, at one mean-value k-point, away from Γ, VASP relaxed eleven defect structures with PBEsol, and then, with r²SCAN, the best at each charge that the defect held. A relaxation stops, often at its first step in the second functional, once it is predicted to gain under 4 meV more in the first or 8 meV in the second, and that gain is counted. One that runs out of steps may have up to 50 meV left. The size correction (after Kumagai and Oba) uses a static permittivity of 8.5 to 8.6 by axis.", "Only its likeliest places were calculated, so a lower one may have been missed. Only the nearest neighbours are listed, so longer bonds may be left out.", "The remaining notes are on the crystal's structure and ground state.", "The gap in r²SCAN is typically 20 to 30% too narrow, by our tests."], "caution": "Some of these results are doubtful; see the notes after them.", "structure": {"cell": {"a": 5.403, "b": 9.359, "c": 5.404, "beta": 109.48}, "sites": [["Ga", "4a", 0, 0.0844, 0], ["Al", "4a", 0, 0.2512, 0.4998], ["Al", "4a", 0.4993, 0.0831, 0.4998], ["N", "4a", 0.3692, 0.4123, 0.118], ["N", "4a", 0.3716, 0.245, 0.6281], ["N", "4a", 0.3837, 0.083, 0.1286]], "relaxed_in": "r²SCAN", "starting_structure": "a calculated one from the Alexandria database"}, "values": {"host_band_gap_eV": 4.57, "stable_charges": [1, -1], "transition_levels": [{"charges": "+1/-1", "above_valence_band_eV": 3.0, "below_conduction_band_eV": 1.56}]}, "ground_state": {"method": "r²SCAN", "program": "our DFT code", "energy_above_hull_meV_per_atom": 18, "magnetic_order": "none"}, "notes_on_the_results": {"notes": ["VASP then ran HSE06 on four of the defect's structures and on the perfect cell, with the atoms held. Those are the states that were stable in r²SCAN or might become so, and the hybrid hasn't tested any other charge. The valence-band top is the perfect cell's highest level, moved by r²SCAN's step from its k-point to the true top, and the gap of 4.6 eV is HSE06's by our DFT code.", "As the Fermi level rises through the gap, the defect's charge goes from +1 to −1. (+1/−1) lies 3.00 eV above the valence-band top and 1.56 eV below the conduction-band bottom. It takes more than one electron at once (negative U), and there the charge 0 lies 1.00 eV higher.", "Counting from the valence-band top, the study from r²SCAN's energies, in the same gap, has (+1/−1) at 2.99 eV.", "At a charge of +1, it has 1 N at 1.05 Å. At a charge of −1, it has 3 Al at 1.76 to 1.80 Å and 1 Ga at 1.88 Å.", "HSE06 often makes so wide a gap too narrow, by a few tenths of an eV or, in the widest, by over 2 eV, so levels may lie further from one edge or both than is given, and one just inside the true gap may be missed.", "The remaining notes are on the crystal's structure and ground state.", "Another structure of this formula, one from the Materials Project in space group Cm, lies 12 meV per atom below the crystal."]}, "run_times": {"this_property": ["Our DFT code, r²SCAN single point (12 atoms, 80 k-points): 8 s on 4 vCPUs (AMD EPYC).", "Our DFT code, HSE06 single point with band energies (12 atoms, 36 k-points, bands at 1 k-point): 21 s on 16 vCPUs (AMD EPYC).", "Our DFT code, r²SCAN single point with band energies (12 atoms, 135 k-points, bands at 4 k-points): 12 s on 4 vCPUs (AMD EPYC).", "Our DFT code, r²SCAN DFPT Γ-point phonons, permittivity and Born charges with their ground state (12 atoms, 80 k-points, further k-points of its own for the field's response): 26 s on 16 vCPUs (AMD EPYC).", "pydefect, finite-size charge corrections, 20 runs: 2 to 3 s each on 4 vCPUs (AMD EPYC), summing to 46 s.", "Its runs, timed or not, include those on the perfect crystal, and the semilocal search for the defect's structures."]}}